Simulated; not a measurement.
{"formula": "KBaPb4", "space_group": "F-43m", "property": "orbital make-up of the electronic states", "method": {"name": "r²SCAN, with Löwdin's projections of the states", "program": "our DFT code", "known_error": "In our tests on 61 crystals, our DFT code and VASP agreed within 0.05 eV on a centre and 1 point on a share nine times in ten, but another choice of orbitals often changes a share by 10 to 60% of itself, and typically moves a centre by 0.1 eV, or by 0.3 for an early metal's d and 0.7 for a metal's p."}, "notes": ["Our DFT code projects the states on free atoms' orbitals, made orthogonal by Löwdin's method, and our own script averages over energy, so counts and shares are approximate.", "A shell's centre is the mean energy of the middle 80% of its filled states, over all its element's atoms, and its marks are the means around their 10% and 90% points. Its count includes its share of the bonds, so a formally empty shell has one too.", "Energies are from the Fermi level, and states are counted down to −17 eV. A shell may have gaps between its marks, so its centre is a mean and needn't be a level. Weight in a distant band can pull a mark far out, and the centre too.", "Densities of states are of both spins, and are converged to about 5%, except beside narrow peaks and in dips. Those at the Fermi level are averaged over about 0.1 eV, so beside a steep edge they take in its tail.", "The empty d shell of K isn't projected on, though those of Ca, Sr and Ba are. So the other atoms' figures take in part of that weight, and can read up to about a fifth higher than they would beside one of those three.", "The rest of the states lies in shells that aren't named, such as most elements' outer s, or in no orbital, as between the atoms. Most metals' empty p shells aren't projected on, so their neighbours' counts and shares take in part of that weight.", "The empty d shell of Ba is projected on for the shares, and not for the counts.", "The d shell of Ba is wide enough to take in part of the neighbours' states, so its weight at the Fermi level can be too high.", "These states are calculated without spin–orbit coupling, which would split Ba 5p and Pb 6p."], "structure": {"cell": {"a": 9.472}, "sites": [["K", "4a", 0, 0, 0], ["Ba", "4c", 0.25, 0.25, 0.25], ["Pb", "16e", 0.6244, 0.6244, 0.6244]], "relaxed_in": "r²SCAN", "starting_structure": "a calculated one from the Alexandria database"}, "values": {"filled_shells": {"K 3p": {"electrons_per_atom": 6.0, "centre_eV": -15.3, "lower_mark_eV": -15.3, "upper_mark_eV": -15.3}, "Ba 5p": {"electrons_per_atom": 6.0, "centre_eV": -14.4, "lower_mark_eV": -14.4, "upper_mark_eV": -14.4}, "Pb 6s": {"electrons_per_atom": 1.8, "centre_eV": -8.18, "lower_mark_eV": -10.3, "upper_mark_eV": -4.7}, "Pb 6p": {"electrons_per_atom": 2.7, "centre_eV": -1.95, "lower_mark_eV": -6.9, "upper_mark_eV": -0.4}}, "states_at_the_fermi_level_per_eV_per_atom": 0.58, "mean_states_per_eV_per_atom_in_ranges_from_the_fermi_level": {"−1.5 to 0 eV": 0.59, "−0.3 to 0 eV": 0.54, "0 to 0.3 eV": 0.47, "0 to 1.5 eV": 0.43}, "shares_at_the_fermi_level_percent": {"Pb 6p": 70, "Ba 5d": 17, "Pb 6s": 9, "the rest": 4}, "states_at_the_fermi_level_per_eV_per_atom_of_its_element": {"Ba 5d": 0.59, "Pb 6s": 0.079, "Pb 6p": 0.6}}, "ground_state": {"method": "r²SCAN", "program": "our DFT code", "energy_above_hull_meV_per_atom": 27, "magnetic_order": "none"}, "notes_on_the_results": {"notes": ["Within 1.5 eV of the Fermi level the density of states, per eV and atom and averaged over about 0.1 eV, is highest (0.79) at the lower end of that range. Within 1.5 eV of the Fermi level it is lowest (0.26) at +0.40 eV."]}, "run_times": {"this_property": ["Our DFT code, r²SCAN single point with density of states, 2 runs (6 atoms, 7×7×7 k-mesh, 12×12×12 k-mesh for the density of states): 20 s each on 4 vCPUs (AMD EPYC).", "Of these, the runs added for the analysis of the shells (methods run: r²SCAN) used 80 vCPU-seconds.", "Of these, the runs added for the analysis of the Fermi level (methods run: r²SCAN) used 80 vCPU-seconds.", "A calculation may also rest on runs that weren't added for it."]}}